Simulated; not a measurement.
{"formula": "Lu2V2O7", "space_group": "Fd-3m", "property": "Raman spectrum", "method": {"name": "harmonic modes at Γ, from force constants by displacements in r²SCAN+U", "program": "The DFT code, with our own scripts for the modes and their symmetries", "known_error": "In our tests on 11 magnets with a gap, ten of them with a U, half of 62 measured Raman lines were met within 1.2%, and nine in ten within 3.8%."}, "notes": ["Only a few kinds of bond are examined in naming a mode's motion, so it may also stretch others.", "Scattering by magnons is left out.", "The remaining notes are on the crystal's structure and ground state.", "r²SCAN+U can choose the wrong magnetic order, or give one to a crystal that really has none.", "A U can give moments to a compound with one d electron that really has none, as it does the metal SrVO₃, and VO₂, whose ions really pair."], "values": {"lines_allowed_by_symmetry": 6, "strongest_line_cm-1": null, "strongest_line_percent_of_area": null, "strongest_line_efficiency_1e-9_per_cm_per_sr": null, "total_efficiency_1e-9_per_cm_per_sr": null, "lines": [{"frequency_cm-1": 314, "symmetry": "T2g", "kinetic_energy_and_motion": "O 100%"}, {"frequency_cm-1": 333, "symmetry": "Eg", "kinetic_energy_and_motion": "O 100%"}, {"frequency_cm-1": 452, "symmetry": "T2g", "kinetic_energy_and_motion": "O 100%"}, {"frequency_cm-1": 526, "symmetry": "A1g", "kinetic_energy_and_motion": "O 100%"}, {"frequency_cm-1": 592, "symmetry": "T2g", "kinetic_energy_and_motion": "O 100%"}, {"frequency_cm-1": 766, "symmetry": "T2g", "kinetic_energy_and_motion": "O 100%; stretches V–O"}], "optical_modes_by_where_symmetry_allows_them": {"Raman": "A1g + Eg + 4T2g", "infrared": "7T1u", "neither Raman nor infrared": "3A2u + 3Eu + 2T1g + 4T2u"}}, "structure": {"origin_choice": 2, "cell": {"a": 9.904}, "sites": [["Lu", "16c", 0, 0, 0], ["V", "16d", 0.5, 0.5, 0.5], ["O", "8a", 0.125, 0.125, 0.125], ["O", "48f", 0.4178, 0.125, 0.125]], "relaxed_in": "r²SCAN+U (U = 1 eV on V)", "starting_structure": "a calculated one from the Materials Project"}, "ground_state": {"method": "r²SCAN+U", "program": "dft", "energy_above_hull_meV_per_atom": 35, "magnetic_order": "ferromagnetic"}, "notes_on_the_results": {"notes": ["The lines' areas aren't calculated. The DFT code gives a magnet's only in a GGA, and in PBEsol without a U this one has no gap, or almost none.", "A separate calculation of its harmonic spectrum, by frozen waves, found no imaginary mode at its own wavevectors."]}, "run_times": {"this_property": ["r²SCAN+U finite-difference Γ-point phonons with their ground state, 2 runs (22 atoms, spin-polarised): 6.3 min (5×5×5 k-mesh) and 12 min (7×7×7 k-mesh) on 16 vCPUs (AMD EPYC).", "PBEsol single point (22 atoms, 4×4×4 k-mesh, spin-polarised): 23 s on 4 vCPUs (Intel Xeon).", "Together these used 4.9 vCPU-hours."]}}